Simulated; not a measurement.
{"formula": "CuGaS2", "space_group": "I-42d", "property": "the elastic constants, and the bulk, shear and Young's moduli, in a hybrid", "method": {"name": "small strains in a hybrid, starting from the crystal as relaxed in PBE0", "program": "dft", "run_in": "PBE0", "as_run": ["The DFT code strained the relaxed crystal in PBE0. Its stresses are corrected for a coarse k-mesh by runs of r²SCAN."], "in_general": "The crystal is strained slightly along each independent direction, in the hybrid that relaxed it and its own magnetic order. Each cell's atoms are relaxed on a coarse k-mesh, and r²SCAN's change of stress on a fine one corrects for that, except in a magnetic or correlated insulator, or where a strain nearly closes r²SCAN's gap. The moduli are Hill's means at 0 K. The DFT code relaxes the crystal and each strained cell's atoms, and gives the stresses. Our own scripts combine them and fit the constants."}, "notes": ["The DFT code strained the relaxed crystal in PBE0. Its stresses are corrected for a coarse k-mesh by runs of r²SCAN."], "structure": {"cell": {"a": 5.358, "c": 10.529}, "sites": [["Cu", "4a", 0, 0, 0], ["Ga", "4b", 0, 0, 0.5], ["S", "8d", 0.2553, 0.25, 0.125]], "relaxed_in": "PBE0", "starting_structure": "a measured one from the Crystallography Open Database"}, "values": {"bulk_modulus_in_GPa": 80, "shear_modulus_in_GPa": 38, "Young's_modulus_in_GPa": 98}, "notes_on_the_results": {"notes": ["Elastic constants in GPa (atoms relaxed under strains of about 1%, x along a and y in the plane of a and b): C₁₁ = 110, C₁₂ = 63.0, C₁₃ = 65.8, C₃₃ = 114, C₄₄ = 52.3, C₆₆ = 52.1.", "A polycrystal, by Hill's mean: bulk modulus 80.4 GPa, shear modulus 37.9 GPa, Young's modulus 98.2 GPa, Poisson's ratio 0.30.", "Held at the hybrid's lattice and not its own, and with its atoms relaxed, r²SCAN gives a bulk modulus of 79.2 GPa and a shear modulus of 39.2 GPa."]}, "run_times": {"this_calculation": ["r²SCAN relaxation in a fixed cell for the elastic constants, 3 runs (8 atoms, 147 k-points): from 18 s (3 steps) to 37 s (5 steps) on 4 vCPUs (AMD EPYC), summing to 92 s.", "r²SCAN relaxation in a fixed cell for the elastic constants, 2 runs (8 atoms, 147 k-points, 5 steps): 13 s each on 16 vCPUs (AMD EPYC).", "PBE0 relaxation in a fixed cell for the elastic constants, 4 runs (8 atoms, 32 k-points): from 35 s (3 steps) to 96 s (4 steps) on 16 vCPUs, summing to 4.0 min.", "r²SCAN single point for the elastic constants, 8 runs (8 atoms): from 3 s (32 k-points) to 8 s (147 k-points) on 4 vCPUs (AMD EPYC), summing to 42 s.", "Together these used 79 vCPU-minutes."]}}